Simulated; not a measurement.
{"formula": "Mn2VO5", "space_group": "C2/c", "property": "effective masses", "method": {"name": "r²SCAN+U without spin–orbit coupling or phonons, as the bare bands' conductivity masses, averaged over each edge's carriers at 300 K", "program": "The DFT code and BoltzTraP2 26.3.1"}, "notes": ["A carrier's mass is the harmonic mean over directions.", "The distance to the next band is the least at one k-point, among the states within 0.1 eV of the edge.", "The moments are held in their order, which a real crystal may have lost at 300 K. Another order, even of nearly the same energy, can halve or double a heavy mass.", "These masses can depend strongly on the U, and with the same U two codes differed by a quarter in one of our tests. Real carriers in such a crystal may hop as small polarons, which are left out.", "Coordinates of k are in the reciprocal axes of the conventional cell.", "The remaining notes are on the crystal's structure and ground state.", "In our tests on oxides, the gap in r²SCAN with a U missed measured ones by 0.5 eV on average, and was about as often too wide as too narrow.", "r²SCAN+U can choose the wrong magnetic order, or give one to a crystal that really has none."], "caution": "Some of these results are doubtful; see the notes after them.", "values": {"electron_mass_mₑ": 1.1, "electron_masses_by_direction_mₑ": {"at 3° from the normal to the ab plane": 0.65, "at 3° from a": 1.5, "along b": 2.0}, "electron_density_of_states_mass_mₑ": 1.3, "effective_density_of_conduction_states_at_300_K_per_cm3": 3.6e+19, "conduction_bottom_at": "zone-boundary point k = (0, 1, 0)", "distance_to_the_next_conduction_band_of_its_spin_eV": 1.32, "hole_mass_mₑ": 3.0, "hole_masses_by_direction_mₑ": {"along b": 2.5, "at 2° from [10−1]": 3.1, "at 7° from [101]": 3.7}, "hole_density_of_states_mass_mₑ": 5.4, "effective_density_of_valence_states_at_300_K_per_cm3": 3.2e+20, "valence_top_at": "zone-boundary point k = (0.5, 0.5, −0.5)", "distance_to_the_next_valence_band_of_its_spin_eV": 0.13}, "structure": {"cell": {"a": 7.706, "b": 8.265, "c": 7.169, "beta": 120.38}, "sites": [["Mn", "4a", 0, 0, 0], ["Mn", "4c", 0.25, 0.25, 0], ["V", "4e", 0, 0.3857, 0.25], ["O", "4e", 0, 0.9052, 0.25], ["O", "8f", 0.0181, 0.2627, 0.072], ["O", "8f", 0.2086, 0.4884, 0.8657]], "relaxed_in": "r²SCAN+U (U = 1.7 eV on Mn and 1 eV on V)", "starting_structure": "a calculated one from the Alexandria database"}, "ground_state": {"method": "r²SCAN+U", "program": "dft", "energy_above_hull_meV_per_atom": 35, "magnetic_order": "antiferromagnetic"}, "notes_on_the_results": {"notes": ["The gap of these bands, 0.85 eV, is well under HSE06's, 1.83, but HSE06 can overstate the gaps of such compounds, so either may be the nearer."], "on_the_method": {"known_error": "We have no test on magnets or on bands as narrow as its holes', whose masses depend strongly on the functional and the U, and whose real carriers often hop as small polarons."}}, "run_times": {"this_property": ["r²SCAN+U single point with band energies, 5 runs (16 atoms, 180 k-points, spin-polarised): from 32 s (bands at 146 k-points) to 54 s (bands at 320 k-points) on 16 vCPUs (AMD EPYC), summing to 3.5 min.", "BoltzTraP2, band interpolation and Boltzmann transport (16 atoms, 6 bands, 669 irreducible k-points): 13 s on 4 vCPUs (AMD EPYC).", "Together these used 57 vCPU-minutes."]}}